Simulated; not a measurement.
{"formula": "SrMg3SiN4", "space_group": "I4_1/a", "property": "point defect", "of": {"defect": "Al on Mg's site", "site": ["Mg", "16f", 0.0213, 0.4104, 0.5604]}, "method": {"name": "HSE06 supercell at one k-point, with the atoms held where r²SCAN left them after a search in PBEsol, and corrected for its size", "program": "VASP 6.6.1, with our DFT code for the band gap and the permittivities, and pydefect 0.10.1 for the correction"}, "notes": ["Only the nearest neighbours are listed, so longer bonds may be left out.", "The remaining notes are on the crystal's structure and ground state.", "The gap in r²SCAN is typically 20 to 30% too narrow, by our tests."], "caution": "Some of these results are doubtful; see the notes after them.", "structure": {"origin_choice": 2, "cell": {"a": 11.519, "c": 13.543}, "sites": [["Sr", "16f", 0.2393, 0.0113, 0.3248], ["Mg", "16f", 0.0032, 0.3898, 0.8204], ["Mg", "16f", 0.0213, 0.4104, 0.5604], ["Mg", "16f", 0.0264, 0.4044, 0.0621], ["Si", "16f", 0.0358, 0.427, 0.3064], ["N", "16f", 0.0436, 0.096, 0.4171], ["N", "16f", 0.0531, 0.0767, 0.2001], ["N", "16f", 0.0804, 0.0749, 0.6856], ["N", "16f", 0.0934, 0.086, 0.9485]], "relaxed_in": "r²SCAN", "starting_structure": "a measured one from the Crystallography Open Database"}, "values": {"host_band_gap_eV": 3.76, "stable_charges": null, "transition_levels": [{"charges": "+1/-1", "above_valence_band_eV": null, "below_conduction_band_eV": null}]}, "ground_state": {"method": "r²SCAN", "program": "our DFT code", "energy_above_hull_meV_per_atom": 0, "magnetic_order": "none"}, "notes_on_the_results": {"notes": ["Charges from +1 to −1 were calculated, in a supercell of 72 atoms whose images lie 10.6 Å apart. There, at one mean-value k-point, away from Γ, VASP relaxed 13 defect structures with PBEsol, and then, with r²SCAN, the best at each charge that the defect held. A relaxation stops, often at its first step in the second functional, once it is predicted to gain under 4 meV more in the first or 8 meV in the second, and that gain is counted. One that runs out of steps may have up to 50 meV left. The size correction (after Kumagai and Oba) uses a static permittivity of 16.7 to 17.1 by axis. Of three sites it is on the one that is lowest at a charge of +1, by 0.03 and 0.11 eV in PBEsol. Its other charges were started only there, and on another site its levels may differ.", "VASP then ran HSE06 on two of the defect's structures and on the perfect cell, with the atoms held. Those are the states that were stable in r²SCAN or might become so, and the hybrid hasn't tested any other charge. The valence-band top is the perfect cell's highest level, moved by r²SCAN's step from its k-point to the true top, and the gap of 3.8 eV is HSE06's by our DFT code.", "As the Fermi level rises through the gap, the defect's charge seems to go from +1 to −1. (+1/−1) isn't settled: at a charge of 0, the search for a trapped electron found only one that has at most a quarter of its orbital on any one atom, and whose depth this method can't give. Whatever that state's energy, the charges +1 and −1 cross 3.58 eV above the valence-band top and 0.18 eV below the conduction-band bottom, so the donor level is at least that deep. The charge of −1 may not be stable at all, since the state at a charge of 0 may lie lower.", "Counting from the valence-band top, the study from r²SCAN's energies, in the same gap, has (+1/−1) unsettled at 3.65 eV. Not all of that study's levels are settled.", "At a charge of +1, it has 4 N at 1.86 to 1.97 Å, where Mg had 4 N at 2.00 to 2.18 Å. At a charge of −1, it has 4 N at 1.87 to 1.94 Å, where Mg had 4 N at 2.00 to 2.18 Å.", "HSE06 often makes so wide a gap too narrow, by a few tenths of an eV or, in the widest, by over 2 eV, so levels may lie further from one edge or both than is given, and one just inside the true gap may be missed."], "on_the_method": {"known_error": "Twenty donors' levels were 0.13 eV from measured ones on average, but the eight deeper than 0.1 eV were 0.3 off and the worst 1.2."}}, "run_times": {"this_property": ["Our DFT code, r²SCAN single point (72 atoms, 16 k-points): 28 s on 4 vCPUs (Intel Xeon 6975P-C).", "Our DFT code, HSE06 single point with band energies (72 atoms, 2×2×2 k-mesh, bands at 2 k-points): 3.5 min on 32 vCPUs (AMD EPYC).", "Our DFT code, r²SCAN single point with band energies (72 atoms, 3×3×3 k-mesh, bands at 4 k-points): 13 s on 16 vCPUs (AMD EPYC).", "Our DFT code, r²SCAN DFPT Γ-point phonons, permittivity and Born charges with their ground state (72 atoms, 16 k-points, further k-points of its own for the field's response): 5.7 min on 16 vCPUs (AMD EPYC).", "pydefect, finite-size charge corrections, 17 runs: 2 to 3 s each on 4 vCPUs (AMD EPYC), summing to 41 s.", "Its runs, timed or not, include those on the perfect crystal, and the semilocal search for the defect's structures."]}}